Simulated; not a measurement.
{"formula": "Ba4Zn4Al", "space_group": "P4_2/n", "property": "electric field gradients and quadrupole couplings", "method": {"name": "r²SCAN", "program": "dft", "known_error": "In our tests on 74 crystals, 83 quadrupole couplings of various elements lay typically 10% from the measured ones, and within 25% four times in five, though small ones can be far off."}, "notes": ["The gradients are for atoms at rest. Vzz is the tensor's principal value of largest size. A coupling is the size of eQVzz/h, for the isotope's tabulated quadrupole moment Q (Stone, IAEA, INDC(NDS)-0833, 2021)."], "caution": "Some of these results are doubtful; see the notes after them.", "values": {"sites": {"Ba": {"Vzz_1e21_V_per_m2": -9.34, "asymmetry": 0.42, "isotope": "137Ba", "quadrupole_coupling_size_MHz": 53.3, "highest_NQR_line_MHz": 27.4}, "Zn": {"Vzz_1e21_V_per_m2": -5.23, "asymmetry": 0.04, "isotope": "67Zn", "quadrupole_coupling_size_MHz": 15.4, "highest_NQR_line_MHz": 4.63}, "Al": {"Vzz_1e21_V_per_m2": 0.92, "asymmetry": 0.0, "Vzz_axis": "along c", "isotope": "27Al", "quadrupole_coupling_size_MHz": 3.26, "highest_NQR_line_MHz": 0.978}}}, "structure": {"origin_choice": 2, "cell": {"a": 9.363, "c": 6.859}, "sites": [["Ba", "8g", 0.0273, 0.6789, 0.0992], ["Zn", "8g", 0.0256, 0.3741, 0.4003], ["Al", "2a", 0.25, 0.25, 0.25]], "relaxed_in": "r²SCAN", "starting_structure": "a calculated one from the Alexandria database"}, "ground_state": {"method": "r²SCAN", "program": "dft", "energy_above_hull_meV_per_atom": 98, "magnetic_order": "none"}, "notes_on_the_results": {"notes": ["By Löwdin's projections, Al's p orbital along the axis of Vzz holds 0.96 electrons, and the two across it 1.03 each on average. These counts move charge from anions to cations, so they compare only between sites with like neighbours, and to about 0.03 electron. In our tests an imbalance of under 0.2 electron followed the gradient poorly.", "At Ba and Zn, a coarser mesh of k-points may change the gradient by up to a quarter, or by 0.04 × 10²¹ V/m² where it is small."]}, "run_times": {"this_property": ["r²SCAN single point with electric field gradients, 2 runs (18 atoms): 15 s (144 k-points) and 23 s (300 k-points) on 16 vCPUs.", "r²SCAN single point (18 atoms, 144 k-points): 25 s on 16 vCPUs (Intel Xeon).", "Together these used 17 vCPU-minutes."]}}